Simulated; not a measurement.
{"formula": "CuAlS2", "space_group": "P-4m2", "property": "point defect", "of": {"defect": "S on Al's site"}, "method": {"name": "HSE06 supercell at one k-point, with the atoms held where r²SCAN left them after a search in PBEsol, and corrected for its size", "program": "VASP 6.6.1, with our DFT code for the band gap and the permittivities, and pydefect 0.10.1 for the correction"}, "notes": ["Charges from +3 to −3 were calculated, in a supercell of 48 atoms whose images lie 9.9 Å apart. There, at one mean-value k-point, away from Γ, VASP relaxed 24 defect structures with PBEsol, and then, with r²SCAN, the best at each charge that the defect held. A relaxation stops, often at its first step in the second functional, once it is predicted to gain under 4 meV more in the first or 8 meV in the second, and that gain is counted. One that runs out of steps may have up to 50 meV left. The size correction (after Kumagai and Oba) uses a static permittivity of 7.7 to 8.2 by axis.", "VASP then ran HSE06 on six of the defect's structures and on the perfect cell, with the atoms held. Those are the states that were stable in r²SCAN or might become so, and the hybrid hasn't tested any other charge. The valence-band top is the perfect cell's highest level, moved by r²SCAN's step from its k-point to the true top, and the gap of 2.8 eV is HSE06's by our DFT code.", "Only the nearest neighbours are listed, so longer bonds may be left out.", "The remaining notes are on the crystal's structure and ground state.", "r²SCAN puts Cu's and Ag's filled d levels too high, so such a compound's gap is typically 0.6 to 1.1 eV too narrow, and can close."], "caution": "Some of these results are doubtful; see the notes after them.", "structure": {"cell": {"a": 3.709, "c": 5.326}, "sites": [["Cu", "1a", 0, 0, 0], ["Al", "1c", 0.5, 0.5, 0.5], ["S", "2g", 0, 0.5, 0.2529]], "relaxed_in": "r²SCAN", "starting_structure": "a calculated one from the Open Quantum Materials Database"}, "values": {"host_band_gap_eV": 2.76, "stable_charges": [0, -1, -2, -3], "transition_levels": [{"charges": "0/-1", "above_valence_band_eV": 0.83, "below_conduction_band_eV": 1.93}, {"charges": "-1/-2", "above_valence_band_eV": 1.5, "below_conduction_band_eV": 1.26}, {"charges": "-2/-3", "above_valence_band_eV": 2.32, "below_conduction_band_eV": 0.43}]}, "ground_state": {"method": "r²SCAN", "program": "our DFT code", "energy_above_hull_meV_per_atom": 13, "magnetic_order": "none"}, "notes_on_the_results": {"notes": ["As the Fermi level rises through the gap, the defect's charge goes from 0 to −1, then −2, then −3. (0/−1) lies 0.83 eV above the valence-band top and 1.93 eV below the conduction-band bottom. (−1/−2) lies 1.50 eV above the valence-band top and 1.26 eV below the conduction-band bottom. (−2/−3) lies 2.32 eV above the valence-band top and 0.43 eV below the conduction-band bottom. No positive state was found to be stable in the gap (though the crossing (+1/0) lies only 0.05 eV inside the valence band).", "Counting from the valence-band top, the study from r²SCAN's energies, in the same gap, has (+1/0) at 0.43 eV; (0/−1) at 0.98 eV; (−1/−2) at 1.74 eV; (−2/−3) at 2.46 eV.", "At a charge of 0, with one unpaired electron and 76% of the atoms' spin on two S and two Cu, it has 3 S at 2.12 to 2.50 Å, where Al had 4 S at 2.27 Å (of which 1 S is now 3.09 Å away), and lies 0.7 Å off the site. At a charge of −1, it has 1 S at 2.09 Å and 1 Al at 2.52 Å, where Al had 4 S at 2.27 Å (of which 3 S are now 2.65 to 3.22 Å away), and lies 1.0 Å off the site. At a charge of −2, with one unpaired electron and 38% of the atoms' spin on one S, it has 1 S at 2.07 Å and 1 Al at 2.32 Å, where Al had 4 S at 2.27 Å (of which 3 S are now 2.83 to 3.28 Å away), and lies 1.2 Å off the site, and one S atom has moved 0.7 Å away from the defect's site. At a charge of −3, it has 2 S at 2.25 to 2.51 Å and 1 Al at 2.39 Å, where Al had 4 S at 2.27 Å (of which 2 S are now 3.28 Å away), and lies 1.3 Å off the site.", "In r²SCAN another spin lay about as low at a charge of +1. The hybrid wasn't run with that spin, so such a charge may be more stable than it seems here.", "HSE06 often makes so wide a gap too narrow, by a few tenths of an eV or, in the widest, by over 2 eV, so levels may lie further from one edge or both than is given, and one just inside the true gap may be missed.", "The remaining notes are on the crystal's structure and ground state.", "The crystal lies 13 meV per atom above another structure of this formula, a measured one (COD 9009930) in space group I-42d."], "on_the_method": {"known_error": "This sort of defect wasn't checked systematically, but donors' levels deeper than 0.1 eV were 0.3 eV from measured ones on average, and anion vacancies' 0.5 eV."}}, "run_times": {"this_property": ["Our DFT code, r²SCAN single point (4 atoms, 108 k-points): 5 s on 4 vCPUs (AMD EPYC).", "Our DFT code, HSE06 single point with band energies (4 atoms, 108 k-points, bands at 1 k-point): 11 s on 16 vCPUs (AMD EPYC).", "Our DFT code, r²SCAN single point with band energies (4 atoms, 256 k-points, bands at 4 k-points): 6 s on 4 vCPUs (AMD EPYC).", "Our DFT code, r²SCAN DFPT Γ-point phonons, permittivity and Born charges with their ground state (4 atoms, 192 k-points, further k-points of its own for the field's response): 41 s on 4 vCPUs (AMD EPYC).", "pydefect, finite-size charge corrections, 38 runs: 2 to 3 s each on 4 vCPUs, summing to 79 s.", "Its runs, timed or not, include those on the perfect crystal, and the semilocal search for the defect's structures."]}}